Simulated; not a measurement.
{"formula": "La13Ga2", "space_group": "P-1", "property": "magnetic moments under pressure", "method": {"name": "r²SCAN, from cells of slightly less and more volume with the shape and atoms relaxed, at 0 K", "program": "dft", "known_error": "In our tests of r²SCAN on three strongly magnetic metals, the net moment's fall with pressure was within 12% of the measured one in two of them, but three times too small in YFe₂, and in 29 crystals whose d ln m/d ln V was 1 or more, another meta-GGA found no magnetic order in half, and typically differed by a factor of two in the rest."}, "caution": "Some of these results are doubtful; see the notes after them.", "values": {"log_moment_slope_with_log_volume": null, "hydrostatic_bulk_modulus_GPa": 23.1}, "structure": {"cell": {"a": 6.657, "b": 8.845, "c": 9.843, "alpha": 67.85, "beta": 77.18, "gamma": 81.08}, "sites": [["La", "1a", 0, 0, 0], ["La", "2i", 0.0527, 0.4312, 0.7087], ["La", "2i", 0.2134, 0.1689, 0.2432], ["La", "2i", 0.2516, 0.5979, 0.948], ["La", "2i", 0.2656, 0.973, 0.6395], ["La", "2i", 0.4551, 0.357, 0.4368], ["La", "2i", 0.4651, 0.7885, 0.1602], ["Ga", "2i", 0.1086, 0.7784, 0.4481]], "relaxed_in": "r²SCAN", "starting_structure": "a calculated one from the Alexandria database"}, "ground_state": {"method": "r²SCAN", "program": "dft", "energy_above_hull_meV_per_atom": 44, "magnetic_order": "ferrimagnetic", "kind_of_order_is_decided_in_this_method": false}, "notes_on_the_results": {"notes": ["With 2% less and more volume (steps of 0.02 in ln V), and the shape and atoms relaxed, in the same magnetic order, the pressure changes by +0.44 and −0.48 GPa, which is a bulk modulus of 23.1 GPa. Each 1% of volume changes a by 0.40%, b by 0.33% and c by 0.27%, and the angles too.", "The integral of the spin density's size, which is 0.32 μB per atom, changes by −21.22% when squeezed and by +11.80% when stretched. Those make no single slope, as where the spin state changes. The squeezed side alone gives a d ln m/d ln V of 10.61 and the stretched side 5.90, and neither counts as a result.", "The remaining notes are on the crystal's structure and ground state.", "The magnetic order is undecided, since a rougher run with opposed spins, which are slight within the atomic spheres, ended near or below parallel spins and wasn't followed up. DFT often gives a metal weak moments that the real one lacks, so this one's may not be real."]}, "run_times": {"this_property": ["r²SCAN relaxation in a fixed cell, 11 runs (15 atoms, 180 k-points, spin-polarised): from 5.8 min to 25 min (both of those: 4 steps) on 16 vCPUs, summing to 2.8 h."]}}